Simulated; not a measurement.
{"formula": "Sr3PtGa10O20", "space_group": "C2/m", "property": "band gap under pressure", "method": {"name": "r²SCAN, from cells of slightly less and more volume with the shape and atoms relaxed, at 0 K", "program": "dft", "known_error": "In our tests of r²SCAN on nine mostly stiff crystals without moments, the gap's dE/d ln V was on average 1.0 eV from the measured one and its dE/dP 7 meV per GPa, though a soft crystal's error per GPa can be many times that."}, "notes": ["The slopes leave out spin–orbit coupling, which can change them.", "The remaining notes are on the crystal's structure and ground state.", "In our tests on compounds of Rh, Ir, Pd, Pt or Au with oxygen or a halogen, the gap in r²SCAN was typically 30 to 50% narrower than HSE06's, which may itself be too wide."], "values": {"gap_slope_with_pressure_meV_per_GPa": 33.2, "gap_slope_with_log_volume_eV": -3.45, "least_direct_gap_slope_with_log_volume_eV": -6.95, "hydrostatic_bulk_modulus_GPa": 104}, "structure": {"cell": {"a": 15.5, "b": 11.626, "c": 5.178, "beta": 108.96}, "sites": [["Sr", "2a", 0, 0, 0], ["Sr", "4i", 0.2746, 0, 0.2929], ["Pt", "2b", 0, 0.5, 0], ["Ga", "4h", 0, 0.3664, 0.5], ["Ga", "8j", 0.1386, 0.283, 0.1673], ["Ga", "8j", 0.1424, 0.136, 0.6543], ["O", "4i", 0.0946, 0, 0.4933], ["O", "4i", 0.4327, 0, 0.5993], ["O", "8j", 0.0756, 0.3813, 0.8865], ["O", "8j", 0.08, 0.2522, 0.4223], ["O", "8j", 0.1409, 0.1404, 0.009], ["O", "8j", 0.2406, 0.3627, 0.3498]], "relaxed_in": "r²SCAN", "starting_structure": "a guess, made by putting other elements into another crystal's structure, and relaxing or resizing it with learned potentials"}, "ground_state": {"method": "r²SCAN", "program": "dft", "energy_above_hull_meV_per_atom": 0, "band_gap_eV": 2.57, "band_gap_with_spin_orbit_eV": 2.5, "magnetic_order": "none"}, "notes_on_the_results": {"notes": ["With 2% less and more volume (steps of 0.02 in ln V), and the shape and atoms relaxed, the pressure changes by +2.17 and −1.99 GPa, which is a bulk modulus of 104 GPa. Each 1% of volume changes a by 0.52%, b by 0.29% and c by 0.26%, and the angles too.", "The r²SCAN gap changes by +69 meV when squeezed and by −70 meV when stretched, so dE/d ln V is −3.45 eV and dE/dP is 33.2 meV per GPa.", "The least direct gap changes by +140 meV when squeezed and by −138 meV when stretched, so its dE/d ln V is −6.95 eV and its dE/dP is 66.7 meV per GPa."]}, "run_times": {"this_property": ["r²SCAN relaxation in a fixed cell, 7 runs (34 atoms, 105 k-points): from 32 s to 1.8 min (both of those: 5 steps) on 16 vCPUs, summing to 9.0 min.", "r²SCAN single point with band energies, 3 runs (34 atoms, 24 k-points, bands at 51 k-points): 24 to 40 s each on 16 vCPUs (Intel Xeon), summing to 1.7 min.", "Together these used 2.9 vCPU-hours."]}}